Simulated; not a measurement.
{"formula": "NaInTaCl6", "space_group": "P-31c", "property": "relaxed structure and formation energy", "method": {"name": "r²SCAN+rVV10", "program": "dft"}, "notes": ["A learned potential took the relaxation's first steps, and DFT finished it. No distortion of lower symmetry was looked for, except any that an order of spins or orbitals brings, so the crystal may be unstable against one.", "The values with spin–orbit coupling rest on a further run, with no atom moved and the spins started along c. All the others leave it out.", "The hull is built from a list of measured and predicted phases of these elements, in the same method. Most of those were relaxed by a learned potential and then loosely by DFT, which in a few left the potential's cell as it was.", "In our tests the cohesive energies of 22 transition metals missed by 0.4 eV per atom on average, and a compound carries its elements' errors in proportion.", "The formation energy is relative to bcc Na, fcc In, bcc Ta and Cl₂ molecules.", "Our list of phases has no other structure of this formula, so none was compared.", "Without a U, the gap in r²SCAN+rVV10 of a compound with moments on an open d shell can be several times too narrow.", "The magnetic orders were compared without spin–orbit coupling, which is strong on Ta, and can change which is lowest.", "r²SCAN+rVV10 can choose the wrong magnetic order, or give one to a crystal that really has none."], "caution": "Some of these results are doubtful; see the notes after them.", "structure": {"cell": {"a": 6.852, "c": 12.59}, "sites": [["Na", "2c", "1/3", "2/3", 0.25], ["In", "2b", 0, 0, 0], ["Ta", "2d", "2/3", "1/3", 0.25], ["Cl", "12i", 0.0379, 0.3914, 0.6376]], "relaxed_in": "r²SCAN+rVV10", "before_relaxation": {"source": "a calculated one from the Alexandria database", "space_group": "P-31c", "cell": {"a": 6.989, "c": 13.172}, "sites": [["Na", "2c", "1/3", "2/3", 0.25], ["In", "2b", 0, 0, 0], ["Ta", "2d", "2/3", "1/3", 0.25], ["Cl", "12i", 0.0437, 0.3915, 0.643]]}}, "values": {"formation_energy_eV_per_atom": -1.545, "energy_above_hull_meV_per_atom": 99, "cohesive_energy_eV_per_atom": 3.77, "band_gap_eV": 0.08, "gap_is_direct": false, "least_direct_gap_eV": 0.13, "density_g_per_cm3": 3.45, "volume_Å3_per_atom": 28.44, "magnetic_order": "ferromagnetic", "kind_of_order_is_decided_in_this_method": false, "net_moment_μB_per_formula_unit": 1.0, "formation_energy_with_spin_orbit_eV_per_atom": -1.543, "band_gap_with_spin_orbit_eV": 0.08, "dimensions_of_bonding": 3, "is_polar": false, "nearest_neighbours_Å": {"Ta–Cl": 2.42, "Na–Cl": 2.76, "In–Cl": 3.09}, "neighbours": {"Na": "6 Cl at 2.76 Å [NaCl₆ octahedron, angles 74 to 96°]", "In": "6 Cl at 3.09 Å [InCl₆ octahedron]", "Ta": "6 Cl at 2.42 Å [TaCl₆ octahedron, angles 87 to 95°]", "Cl": "1 Ta at 2.42 Å, 1 Na at 2.76 Å and 1 In at 3.09 Å"}, "shortest_distances_of_other_pairs_Å": {"Na–Ta": 3.96}, "lowest_mixture_of_other_formulas": [{"formula": "InTa6Cl18", "space_group": "R-3", "share_of_atoms": 0.463, "formation_energy_eV_per_atom": -1.575, "structure_is_by_analogy": true}, {"formula": "Na3InCl6", "space_group": "P-31c", "share_of_atoms": 0.37, "formation_energy_eV_per_atom": -1.877, "structure_is_from": "the Materials Project"}, {"formula": "InCl3", "space_group": "C2/m", "share_of_atoms": 0.093, "formation_energy_eV_per_atom": -1.461, "structure_is_by_analogy": true}, {"formula": "In7Cl9", "space_group": "Pa-3", "share_of_atoms": 0.074, "formation_energy_eV_per_atom": -1.137, "structure_is_from": "the Materials Project"}], "energy_above_that_mixture_meV_per_atom": 99}, "notes_on_the_results": {"notes": ["Through its 6 Cl, Na shares edges with 3 Ta, and corners with 6 In. Through its 6 Cl, In shares corners with 6 Na and 6 Ta. Through its 6 Cl, Ta shares edges with 3 Na, and corners with 6 In.", "The magnetic order is undecided, since the lowest states are too close to rank with confidence.", "The gap depends on the order: in r²SCAN+rVV10 and on the same k-points, another state, with opposed spins and no net moment, has a gap that is 0.23 eV wider.", "A distortion to a lower symmetry strains the crystal by up to 0.9% and shifts atoms by up to 0.03 Å, which is averaged out in the structure that is given. Before that averaging, Ta has 6 Cl (2 at 2.40, 2 at 2.42 and 2 at 2.43 Å).", "Both edges of the gap belong to the majority spin. The least direct gap within one spin lies at M.", "Spin–orbit coupling changes the gap by at most a third, and on average narrows the direct gaps by under a third of the least one, so the bands are taken not to be inverted by it."], "on_the_method": {"known_error": "On compounds with a large volume per atom in our tests, it missed measured formation enthalpies by 0.06 eV per atom and volumes by 1.7% on average. Its competing phases and elements may have used any of our builds. Put on one zero, their energies agreed within 0.13 meV per atom in nine of ten, but about one magnetic run in fifty ended in another state."}}, "run_times": {"relaxation_and_ground_state": ["The learned potential PET-MAD, first guess at the structure, which DFT may not use (18 atoms): 12 s on 4 vCPUs (AMD EPYC).", "r²SCAN+rVV10 single point, 3 runs (18 atoms): from 13 s (48 k-points, light settings) to 29 s (32 k-points, spin-polarised) on 4 vCPUs (Intel Xeon), summing to 61 s.", "r²SCAN+rVV10 single point, 17 runs (spin-polarised): from 12 s (18 atoms, 42 k-points, light settings) to 68 s (36 atoms, 48 k-points, light settings) on 16 vCPUs (Intel Xeon), summing to 7.8 min.", "r²SCAN+rVV10 relaxation, 6 runs (spin-polarised): from 27 s (18 atoms, 256 k-points, 2 steps) to 3.0 min (36 atoms, 24 k-points, 9 steps) on 16 vCPUs (Intel Xeon), summing to 6.1 min.", "r²SCAN+rVV10 single point, 2 runs (spin-polarised, light settings): 15 s (18 atoms, 48 k-points) and 33 s (36 atoms, 50 k-points) on 16 vCPUs (Intel Xeon).", "r²SCAN+rVV10 single point with band energies, 3 runs (18 atoms, spin-polarised): from 14 s (24 k-points, bands at 14 k-points) to 65 s (75 k-points, bands at 80 k-points) on 16 vCPUs (Intel Xeon), summing to 1.7 min.", "r²SCAN+rVV10+SOC single point with band energies, 2 runs (18 atoms, 24 k-points): 37 s (with a search for the band edges over many further k-points) and 49 s (bands at 14 k-points) on 16 vCPUs (Intel Xeon).", "Together these used 4.9 vCPU-hours."]}}